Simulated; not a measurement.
{"material": "bilayer GeP₂S₆", "family": "van der Waals bilayers", "design": {"layer": "GeP2S6"}, "joint": "bilayer GeP₂S₆", "method": "Two layers in vacuum, at 0 K, with their atoms and lattice relaxed in r²SCAN+rVV10 (PAW, 500 eV, and 700 eV for the lattice). They are also pressed up to 1.2 Å closer and relaxed again, and the lower minimum is kept. Stiffnesses are those between the layers' centres of mass, with each plane of atoms free to move as a whole, and that for shear is the mean of two directions. The parted layers keep the joint's lattice. Where a crystal has two unlike gaps that alternate, only one is calculated. Band gaps are found on a k-mesh, where any spin–orbit shift is r²SCAN's, and any shift to HSE06 is interpolated from a mesh that may be coarser. Energies and forces have no spin–orbit coupling or dipole correction. No other stacking, magnetic order or charge-density wave is sought.", "check_against_measurements": {"summary": "Against the shear modes of few-layer graphene, hBN and 18 stacks of chalcogenides, measured by Raman scattering or pump and probe, the mean shear stiffness was 38% off in a change between two of them, and it met the check's bar only without Bi₂Te₃ (Zhao et al., 2014), which had been set aside beforehand. It was too low in every case, and by 26 to 62% in the tellurides, among them MnBi₂Te₄ (Bartram et al., 2022), the only magnet or ternary, and one crystal's softer direction was threefold off (Froehlicher et al., 2017). Against breathing modes the normal stiffness was too low in 17 of 20 crystals, and most of its error is from Bi₂Te₃ and MnBi₂Te₄, whose measurements others contradict. The gap was 0.15 Å wider on average than 26 bulk crystals' (Crystallography Open Database), or 0.08 Å without the four whose outermost atoms are pnictogens. The work of separation missed its bar, and at 0.19 J/m² off in a change did no better than predicting none.", "properties": {"shear stiffness": {"bar": "met", "least_change_taken_as_resolved": "40%"}, "normal stiffness": {"bar": "missed, with an error in a change of 76% on all 20 crystals, against a bar of 28%, and 104% for predicting no change", "least_change_taken_as_resolved": "80%"}, "gap between the layers": {"bar": "missed, with an error in a change of 0.33 Å, against a bar of 0.15, and 0.64 for predicting no change", "least_change_taken_as_resolved": "0.35 Å"}}, "failed": {"work of separation": "an error in a change of 0.19 J/m², against a bar of 0.10 and 0.19 for predicting no change"}}, "start": "The layers began as they lie in a library's structure of the crystal, which a learned potential had relaxed. The library doesn't list that structure as measured. Their gap began at 3.58 Å. Once relaxed, they were pressed 1.2 Å closer and relaxed again, which led to the same energy, within 0.002 J/m².", "spins": "The calculation has no spin polarisation.", "k_mesh": [11, 11], "values": {"normal_stiffness_GPa_per_nm": 56.4, "breathing_mode_per_cm": 41.9, "breathing_mode_share_of_rigid_motion": 1.0, "shear_stiffness_GPa_per_nm": 12.5, "shear_modes_per_cm": [19.8, 19.8], "gap_between_outermost_nuclei_angstrom": 3.21, "nearest_atoms": "S–S", "nearest_distance_angstrom": 3.71, "work_of_separation_J_per_m2": 0.264, "rigid_pull_angstrom_and_J_per_m2": [[-0.3585, 0.0541], [-0.1785, 0.0111], [0.0015, 0.0], [0.1815, 0.0079], [0.3615, 0.0261], [0.5415, 0.049], [0.7215, 0.0729], [0.9015, 0.096], [1.0815, 0.1171]], "one_layer_as_it_lies_in_the_joint": {"method": "HSE06 plus r²SCAN's spin–orbit shift", "band_gap_eV": 1.98}, "bilayer": {"method": "HSE06 plus r²SCAN's spin–orbit shift", "band_gap_eV": 1.93}}, "structure_before_relaxing": {"lattice_angstrom": [[5.9756, 0.0, 0.0], [-2.9878, 5.175, 0.0], [0.0, 0.0, 25.92]], "symbols": ["Ge", "S", "S", "S", "S", "S", "S", "P", "P", "Ge", "S", "S", "S", "S", "S", "S", "P", "P"], "positions_angstrom": [[0.0, 0.0, 9.558], [0.85, 1.668, 7.942], [-1.968, 3.605, 7.942], [1.968, 3.6, 11.171], [-0.854, 1.671, 11.171], [-1.114, 5.079, 11.171], [1.118, 5.077, 7.942], [0.0, 3.45, 8.452], [0.0, 3.45, 10.658], [2.988, 1.725, 16.364], [3.838, 3.393, 14.749], [4.007, 0.155, 14.749], [1.968, 0.15, 17.978], [2.134, 3.396, 17.978], [4.862, 1.629, 17.978], [1.118, 1.627, 14.749], [0.0, 0.0, 15.258], [0.0, 0.0, 17.465]], "layer": [0, 0, 0, 0, 0, 0, 0, 0, 0, 1, 1, 1, 1, 1, 1, 1, 1, 1]}, "structure": {"lattice_angstrom": [[5.8864, 0.0, 0.0], [-2.9432, 5.0978, 0.0], [0.0, 0.0, 25.92]], "symbols": ["Ge", "S", "S", "S", "S", "S", "S", "P", "P", "Ge", "S", "S", "S", "S", "S", "S", "P", "P"], "positions_angstrom": [[0.0, 0.0, 9.756], [0.878, 1.64, 8.167], [-1.962, 3.517, 8.167], [1.966, 3.515, 11.355], [-0.882, 1.638, 11.355], [-1.084, 5.043, 11.355], [1.084, 5.038, 8.167], [0.0, 3.399, 8.671], [0.0, 3.399, 10.858], [2.943, 1.699, 16.169], [3.821, 3.331, 14.565], [3.917, 0.123, 14.565], [1.961, 0.117, 17.752], [2.064, 3.341, 17.752], [4.805, 1.64, 17.752], [1.091, 1.644, 14.565], [0.0, 0.0, 15.054], [0.0, 0.0, 17.243]], "layer": [0, 0, 0, 0, 0, 0, 0, 0, 0, 1, 1, 1, 1, 1, 1, 1, 1, 1]}, "run_times": ["r²SCAN+rVV10 relaxation of the lattice in the DFT code, 2 runs (18 atoms): 126 to 287 s each on 16 vCPUs (AMD EPYC).", "r²SCAN+rVV10 relaxation, 3 runs (9 to 18 atoms): 15 to 55 s each on 16 vCPUs (AMD EPYC).", "r²SCAN+rVV10 single points, 9 runs (18 atoms): 87 to 443 s each on 16 vCPUs (AMD EPYC).", "r²SCAN+rVV10 band edges, 4 runs (9 to 18 atoms): 6 to 16 s each on 16 vCPUs (AMD EPYC).", "r²SCAN spin–orbit band edges (9 atoms): 44 s on 16 vCPUs (Intel Xeon).", "HSE06 band edges, 2 runs (9 to 18 atoms): 83 to 364 s each on 16 vCPUs (AMD EPYC).", "r²SCAN spin–orbit band edges (18 atoms): 34 s on 60 vCPUs (AMD EPYC)."]}